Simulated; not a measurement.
{"formula": "MgZnO2", "space_group": "R-3m", "property": "point defect", "of": {"defect": "Al on Mg's site"}, "method": {"name": "HSE06 supercell at one k-point, with the atoms held where r²SCAN left them after a search in PBEsol, and corrected for its size", "program": "VASP 6.6.1, with our DFT code for the band gap and the permittivities, and pydefect 0.10.1 for the correction", "known_error": "Twenty donors' levels were 0.13 eV from measured ones on average, but the eight deeper than 0.1 eV were 0.3 off and the worst 1.2."}, "notes": ["Charges from +1 to −1 were calculated, in a supercell of 80 atoms whose images lie 9.9 Å apart. There, at one mean-value k-point, away from Γ, VASP relaxed nine defect structures with PBEsol, and then, with r²SCAN, the best at each charge that the defect held. A relaxation stops, often at its first step in the second functional, once it is predicted to gain under 4 meV more in the first or 8 meV in the second, and that gain is counted. One that runs out of steps may have up to 50 meV left. The size correction (after Kumagai and Oba) uses a static permittivity of 14.0 to 16.5 by axis.", "Only the nearest neighbours are listed, so longer bonds may be left out.", "The remaining notes are on the crystal's structure and ground state.", "The gap in r²SCAN is typically 20 to 30% too narrow, by our tests."], "caution": "Some of these results are doubtful; see the notes after them.", "values": {"host_band_gap_eV": 4.47, "stable_charges": [1, 0], "transition_levels": [{"charges": "+1/0", "above_valence_band_eV": 4.45, "below_conduction_band_eV": 0.02, "kind": "shallow donor"}]}, "structure": {"cell": {"a": 3.001, "c": 14.626}, "sites": [["Mg", "3a", 0, 0, 0], ["Zn", "3b", 0, 0, 0.5], ["O", "6c", 0, 0, 0.2523]], "relaxed_in": "r²SCAN", "starting_structure": "a calculated one from the Alexandria database"}, "ground_state": {"method": "r²SCAN", "program": "our DFT code", "energy_above_hull_meV_per_atom": 50, "magnetic_order": "none"}, "notes_on_the_results": {"notes": ["VASP then ran HSE06 on two of the defect's structures and on the perfect cell, with the atoms held. Those are the states that were stable in r²SCAN or might become so, and the hybrid hasn't tested any other charge. The valence-band top is the perfect cell's highest level, moved by r²SCAN's step from its k-point to the true top, and the gap of 4.5 eV is HSE06's by our DFT code.", "As the Fermi level rises through the gap, the defect's charge goes from +1 to 0. (+1/0) is shallow: no deeper state of its electron was found, and a hydrogen-like model with a calculated band mass of 0.3 free-electron masses binds it by roughly 0.017 eV. No negative state was found to be stable in the gap.", "Counting from the valence-band top, the study from r²SCAN's energies, in the same gap, has (+1/0) shallow, about 0.017 eV from the conduction-band bottom by a hydrogen-like model.", "At a charge of +1, it has 6 O at 1.96 Å, where Mg had 6 O at 2.10 Å.", "In HSE06 some of the charge is in a band at a charge of 0, so that state is left out.", "At a charge of −1 the extra electrons spread widely from each of the search's usual starting structures that settled in PBEsol, whose conduction band lies too low. So three distorted starting structures were relaxed again at a k-point where that band lies 1.14 eV higher. None gave a settled structure with those electrons localised in the gap. A DX centre isn't ruled out.", "These further numbers aren't settled. A state at a charge of 0 isn't counted, since some of the charge is in a band. If it is counted, then by HSE06's own states, at +1 and 0, (+1/0) lies 0.38 eV inside the conduction band. The energy of so spread an electron depends on the cell. At its one k-point, the perfect crystal's lowest empty level lies 0.76 eV above the conduction-band bottom, and the electron gains up to 0.17 eV by exchange with itself.", "A shallow level's depth isn't the hybrid's own, since the model takes its mass and permittivity from the study in r²SCAN. HSE06 often makes so wide a gap too narrow, by a few tenths of an eV or, in the widest, by over 2 eV, so levels may lie further from one edge or both than is given, and one just inside the true gap may be missed."]}, "run_times": {"this_property": ["Our DFT code, r²SCAN single point (4 atoms, 256 k-points): 5 s on 4 vCPUs (AMD EPYC).", "Our DFT code, HSE06 single point with band energies (4 atoms, 196 k-points, bands at 2 k-points): 9 s on 16 vCPUs (AMD EPYC).", "Our DFT code, r²SCAN single point with band energies (4 atoms, 500 k-points, bands at 4 k-points): 3 s on 4 vCPUs (AMD EPYC).", "Our DFT code, r²SCAN DFPT Γ-point phonons, permittivity and Born charges with their ground state (4 atoms, 256 k-points, further k-points of its own for the field's response): 10 s on 4 vCPUs (AMD EPYC).", "pydefect, finite-size charge corrections, 9 runs: 2 to 3 s each on 4 vCPUs (Intel Xeon), summing to 19 s.", "Its runs, timed or not, include those on the perfect crystal, and the semilocal search for the defect's structures."]}}